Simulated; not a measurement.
{"formula": "Na4Sc3SbSe8", "space_group": "R-3m", "property": "relaxed structure and formation energy", "method": {"name": "r²SCAN", "program": "dft", "known_error": "On compounds other than oxides and halides in our tests, it missed measured formation enthalpies by 0.06 eV per atom and volumes by 1.6% on average. Its competing phases and elements may have used any of our builds. Put on one zero, their energies agreed within 0.13 meV per atom in nine of ten, but about one magnetic run in fifty ended in another state."}, "notes": ["A learned potential took the relaxation's first steps, and DFT finished it. No distortion of lower symmetry was looked for, except any that an order of spins or orbitals brings, so the crystal may be unstable against one.", "The values with spin–orbit coupling rest on a further run, with no atom moved. All the others leave it out.", "The hull is built from a list of measured and predicted phases of these elements, in the same method. Most of those were relaxed by a learned potential and then loosely by DFT, which in a few left the potential's cell as it was.", "In our tests the cohesive energies of 22 transition metals missed by 0.4 eV per atom on average, and a compound carries its elements' errors in proportion.", "A label such as Na1 counts that element's sites, in the structure's order.", "Our list of phases has no other structure of this formula, so none was compared.", "The gap in r²SCAN is typically 20 to 30% too narrow, by our tests."], "caution": "Some of these results are doubtful; see the notes after them.", "values": {"formation_energy_eV_per_atom": -1.56, "energy_above_hull_meV_per_atom": 12, "cohesive_energy_eV_per_atom": 4.01, "band_gap_eV": 1.53, "density_g_per_cm3": 4.29, "volume_Å3_per_atom": 23.74, "magnetic_order": "none", "formation_energy_with_spin_orbit_eV_per_atom": -1.556, "band_gap_with_spin_orbit_eV": 1.51, "dimensions_of_bonding": 3, "is_polar": false, "nearest_neighbours_Å": {"Sc–Se": 2.74, "Sb–Se": 2.83, "Na–Se": 2.94}, "neighbours": {"Na1": "6 Se at 2.94 Å [NaSe₆ octahedron, angles 82 to 98°]", "Na2": "6 Se (2 at 3.01 and 4 at 3.02 Å) [NaSe₆ octahedron, angles 83 to 97°]", "Sc": "6 Se (4 at 2.74 and 2 at 2.75 Å) [ScSe₆ octahedron, angles 87 to 93°]", "Sb": "6 Se at 2.83 Å [SbSe₆ octahedron, angles 86 to 94°]", "Se1": "3 Sc at 2.75 Å and 3 Na at 3.01 Å", "Se2": "2 Sc at 2.74 Å, 1 Sb at 2.83 Å and 3 Na (1 at 2.94 and 2 at 3.02 Å)"}, "shortest_distances_of_other_pairs_Å": {"Na–Na": 3.99, "Sc–Sc": 3.99, "Sc–Sb": 3.99}, "lowest_mixture_of_other_formulas": [{"formula": "NaScSe2", "space_group": "R-3m", "share_of_atoms": 0.75, "formation_energy_eV_per_atom": -1.843, "structure_is_by_analogy": true}, {"formula": "NaSbSe2", "space_group": "C2/c", "share_of_atoms": 0.25, "formation_energy_eV_per_atom": -0.758, "structure_is_by_analogy": true}], "energy_above_that_mixture_meV_per_atom": 12}, "structure": {"cell": {"a": 7.982, "c": 20.652}, "sites": [["Na", "3a", 0, 0, 0], ["Na", "9e", 0.5, 0, 0], ["Sc", "9d", 0.5, 0, 0.5], ["Sb", "3b", 0, 0, 0.5], ["Se", "6c", 0, 0, 0.2396], ["Se", "18h", 0.1613, 0.8387, 0.0927]], "relaxed_in": "r²SCAN", "before_relaxation": {"source": "a calculated one from the Alexandria database", "space_group": "R-3m", "cell": {"a": 8.018, "c": 20.885}, "sites": [["Na", "3a", 0, 0, 0], ["Na", "9e", 0.5, 0, 0], ["Sc", "9d", 0.5, 0, 0.5], ["Sb", "3b", 0, 0, 0.5], ["Se", "6c", 0, 0, 0.2391], ["Se", "18h", 0.1611, 0.8389, 0.0931]]}}, "notes_on_the_results": {"notes": ["Through its 6 Se, Na1 shares edges with 6 Na and 6 Sc, and corners with 6 Sb. Through its 6 Se, Na2 shares edges with 6 Na, 4 Sc and 2 Sb, and corners with 6 Sc. Through its 6 Se, Sc shares edges with 6 Na, 4 Sc and 2 Sb, and corners with 6 Na. Through its 6 Se, Sb shares edges with 6 Na and 6 Sc, and corners with 6 Na.", "The formation energy is relative to bcc Na, hcp Sc (ferromagnetic in r²SCAN, unlike the real metal; the moments lower that metal by about 40 meV per Sc atom), rhombohedral Sb and trigonal Se.", "No moments survive from a start with parallel spins.", "Whether the band gap is direct is left open, since the calculated cell is nearly 4 copies of a smaller one, whose bands it folds together."]}, "run_times": {"relaxation_and_ground_state": ["The learned potential PET-MAD, first guess at the structure, which DFT may not use (16 atoms): 9 s on 4 vCPUs (AMD EPYC).", "r²SCAN single point, 3 runs (16 atoms): from 4 s (16 k-points) to 21 s (3×3×3 k-mesh, spin-polarised) on 4 vCPUs (Intel Xeon), summing to 41 s.", "r²SCAN relaxation (16 atoms, 3×3×3 k-mesh, 4 steps): 20 s on 4 vCPUs (Intel Xeon).", "r²SCAN single point with band energies (16 atoms, 3×3×3 k-mesh, bands at 39 k-points): 7 s on 16 vCPUs (Intel Xeon).", "r²SCAN single point with band energies (16 atoms, 3×3×3 k-mesh, bands at 34 k-points): 20 s on 4 vCPUs (Intel Xeon).", "r²SCAN+SOC single point with band energies (16 atoms, 16 k-points, bands at 10 k-points): 14 s on 16 vCPUs (Intel Xeon).", "Together these used 12 vCPU-minutes."]}}